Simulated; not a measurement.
{"formula": "KTlSeO4", "space_group": "Cmcm", "property": "relaxed structure and formation energy", "method": {"name": "r²SCAN", "program": "our DFT code", "known_error": "On oxides and halides in our tests, it missed measured formation enthalpies by 0.07 eV per atom and volumes by 1% on average. Its competing phases and elements may have used any of our builds. Put on one zero, their energies agreed within 0.13 meV per atom in nine of ten, but about one magnetic run in fifty ended in another state."}, "notes": ["A learned potential took the relaxation's first steps, and DFT finished it. No distortion of lower symmetry was looked for, except any that an order of spins or orbitals brings, so the crystal may be unstable against one.", "The values with spin–orbit coupling rest on a further run, with no atom moved. All the others leave it out. In our tests on six compounds, our DFT code and VASP differed by 0.01 eV per atom on average in the coupling's effect on the formation energy.", "The hull is built from a list of measured and predicted phases of these elements, in the same method. Most of those were relaxed by a learned potential and then loosely by DFT, which in a few left the potential's cell as it was.", "Without spin–orbit coupling, which lowers free atoms of Tl, Pb, Bi and Po, the cohesive energy is too high.", "A label such as O1 counts that element's sites, in the structure's order.", "The formation energy is relative to bcc K, hcp Tl, trigonal Se and O₂ molecules.", "Our list of phases has no other structure of this formula, so none was compared.", "The gap in r²SCAN is typically 20 to 30% too narrow, by our tests.", "With spin–orbit coupling a gap in r²SCAN is usually too narrow, so it needn't be nearer the real one than the gap without."], "structure": {"cell": {"a": 6.217, "b": 10.297, "c": 8.195}, "sites": [["K", "4a", 0, 0, 0], ["Tl", "4c", 0, 0.3136, 0.25], ["Se", "4c", 0, 0.6514, 0.25], ["O", "8f", 0, 0.2559, 0.5868], ["O", "8g", 0.2149, 0.5559, 0.25]], "relaxed_in": "r²SCAN", "before_relaxation": {"source": "a calculated one, made by putting other elements into a structure from the Materials Project or the Crystallography Open Database and relaxing it with the learned potential PET-OMat", "space_group": "Cmcm", "cell": {"a": 6.437, "b": 10.41, "c": 8.295}, "sites": [["K", "4a", 0, 0, 0], ["Tl", "4c", 0, 0.3159, 0.25], ["Se", "4c", 0, 0.6498, 0.25], ["O", "8f", 0, 0.2572, 0.5858], ["O", "8g", 0.2111, 0.553, 0.25]]}}, "values": {"formation_energy_eV_per_atom": -1.219, "energy_above_hull_meV_per_atom": 10, "cohesive_energy_eV_per_atom": 3.62, "band_gap_eV": 4.23, "gap_is_direct": false, "least_direct_gap_eV": 4.38, "density_g_per_cm3": 4.89, "volume_Å3_per_atom": 18.74, "magnetic_order": "none", "formation_energy_with_spin_orbit_eV_per_atom": -1.191, "band_gap_with_spin_orbit_eV": 3.99, "least_direct_gap_with_spin_orbit_eV": 4.01, "dimensions_of_bonding": 3, "is_polar": false, "nearest_neighbours_Å": {"Se–O": 1.64, "K–O": 2.73, "Tl–O": 2.82}, "neighbours": {"K": "6 O (2 at 2.73 and 4 at 2.77 Å) [KO₆ octahedron, angles 80 to 100°]", "Tl": "6 O (2 at 2.82, 2 at 2.83 and 2 at 3.19 Å) [4 more O at 3.46 Å]", "Se": "4 O (2 at 1.64 and 2 at 1.66 Å) [SeO₄ tetrahedron]", "O1": "1 Se at 1.64 Å, 1 K at 2.73 Å and 1 Tl at 2.82 Å", "O2": "1 Se at 1.66 Å, 2 K at 2.77 Å and 2 Tl at 2.83 and 3.19 Å"}, "shortest_distances_of_other_pairs_Å": {"Tl–Se": 3.48, "K–Tl": 3.82}, "lowest_mixture_of_other_formulas": [{"formula": "K2SeO4", "space_group": "Pnma", "share_of_atoms": 0.5, "formation_energy_eV_per_atom": -1.55, "structure_is_from": "the Materials Project"}, {"formula": "Tl2SeO4", "space_group": "P2_12_12_1", "share_of_atoms": 0.5, "formation_energy_eV_per_atom": -0.91, "structure_is_from": "the Materials Project"}], "energy_above_that_mixture_meV_per_atom": 10}, "notes_on_the_results": {"notes": ["Through its 6 O, Tl shares an edge with 1 Se, and corners with 4 Tl (Tl–O–Tl 174°) and 4 Se. Through its 4 O, Se shares an edge with 1 Tl, and corners with 4 Tl. That count leaves out K.", "No moments survive from a start with parallel spins.", "The band gap is indirect, from the zone-boundary point k = (0, 1, 0.5) to a point near k = (0.5, 0.5, 0.44). The least direct gap lies at the zone-boundary point k = (0, 1, 0.5). Here k is in the reciprocal axes of the conventional cell."]}, "run_times": {"relaxation_and_ground_state": ["The learned potential PET-MAD, first guess at the structure, which DFT may not use (14 atoms): 13 s on 4 vCPUs (AMD EPYC).", "Our DFT code, r²SCAN single point, 3 runs (14 atoms): from 5 s (24 k-points) to 18 s (144 k-points) on 4 vCPUs (Intel Xeon), summing to 36 s.", "Our DFT code, r²SCAN relaxation (14 atoms, 48 k-points, 7 steps): 26 s on 4 vCPUs (Intel Xeon).", "Our DFT code, r²SCAN single point with band energies (14 atoms, 48 k-points, bands at 63 k-points): 5 s on 16 vCPUs (AMD EPYC).", "Our DFT code, r²SCAN single point with band energies, 2 runs (14 atoms, 48 k-points): 9 s (bands at 16 k-points) and 16 s (bands at 26 k-points) on 4 vCPUs (Intel Xeon).", "Our DFT code, r²SCAN+SOC single point with band energies, 2 runs (14 atoms, 24 k-points): 9 s (with a search for the band edges over many further k-points) and 12 s (bands at 9 k-points) on 16 vCPUs.", "Together these used 14 vCPU-minutes."]}}